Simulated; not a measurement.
{"material": "amorphous Si₆₂Al₃₁Ge₇ oxide", "family": "silicate glasses and oxynitrides", "design": {"base": "Si", "second": "Al", "second_percent": 31, "third": "Ge", "third_percent": 7, "fourth": null, "fourth_percent": 0, "nitrogen": 0}, "nominal_atomic_percent": {"Al": 10.9, "Ge": 2.46, "O": 64.85, "Si": 21.79}, "method": "One cell of this glass, which learned potentials quenched from the melt and DFT then relaxed. One cell's values scatter about the glass's. Springs kept the hot anions from pairing. So fast a quench leaves more disorder than a real glass has, and the composition may really crystallise or unmix. VASP then calculated the cells in r²SCAN+rVV10 at one k-point, without spin. A cell counts as relaxed if no force is over 0.15 eV/Å. A learned potential proposes how the ions follow a strain or a field, and directions in which it slides are pinned. That can leave one cell's modulus a fifth too high. The moduli are Voigt's averages, an upper bound. Neighbours are counted within 1.32 times the cation's usual distance to its three nearest anions, and their means are over the cations. The mean bond length averages each kind of bond's median. The formation energy is from the elements' crystals and molecules, whose runs had their own cutoff and k-meshes, with no correction. The electrons' responses are plain r²SCAN's. The spectrum is of independent electrons on a finer mesh, with the empty bands raised by HSE06's shift. Tauc's line is fitted where α is 30,000 to 200,000 per cm, and no gap is given where it ends well below the cells' lowest transitions. The index is at 633 nm, from ε∞ in a finite field, with that spectrum's dispersion.", "check_against_measurements": {"summary": "Against measurements on dense films and bulk glasses of oxides and oxynitrides, this method's mean error, and its root-mean-square error in a change, were: density 1% low and 5% (45 cases); Young's modulus 18% low and 21% (29 cases); index 1% high and 3% (34 cases); dielectric constant κ 3% low and 37% (76 cases); Tauc gap 13% low and 23% (31 cases, and 1 with no value). Over amorphous materials of all sorts, they were 1% high and 2% for 50 bond lengths, and 1% high and 13% for 53 coordination numbers. No formation energy or thermal conductivity was compared.", "properties": {"density": {"bar": "met", "least_change_taken_as_resolved": "12%"}, "Young's modulus": {"bar": "missed, with an error in a change of 21% (23% among films), against a bar of 11% and 64% for predicting no change", "least_change_taken_as_resolved": "26%"}, "refractive index": {"bar": "missed, with an error in a change of 4.1% among films, against a bar of 3.5% and 19% for predicting no change", "least_change_taken_as_resolved": "7%"}, "dielectric constant κ": {"bar": "missed, with an error in a change of 37% (45% among films), against a bar of 15% and 90% for predicting no change", "least_change_taken_as_resolved": "45%"}, "Tauc gap": {"bar": "missed, with an error in a change of 23%, against a bar of 9% and 39% for predicting no change", "least_change_taken_as_resolved": "26%"}, "mean bond length": {"bar": "missed, with an error in a change of 2.7% among films, against a bar of 2% and 22% for predicting no change", "least_change_taken_as_resolved": "4%"}, "mean coordination number": {"bar": "missed, with an error in a change of 13% (15% among films), against a bar of 10% and 69% for predicting no change", "least_change_taken_as_resolved": "17%"}}}, "atoms_in_the_cell": {"Al": 10, "Ge": 3, "O": 65, "Si": 22}, "density_g_per_cm3": 2.578, "youngs_modulus_gpa": 76.343, "mean_coordination": 4.114, "mean_bond_length_angstrom": 1.686, "formation_energy_ev_per_atom": -2.905, "static_dielectric_constant": 4.986, "refractive_index": 1.532, "tauc_gap_ev": 5.414, "bulk_modulus_gpa": 46.218, "shear_modulus_gpa": 31.168, "electronic_dielectric_constant": 2.318, "hse06_gap_between_levels_at_gamma_ev": 5.118, "failures": [], "structure_from_the_learned_potential": {"cubic_cell_side_angstrom": 11.161, "positions_angstrom": {"Al": [[10.906, 0.27, 7.568], [6.15, 7.014, 3.674], [4.373, 9.759, 8.08], [3.048, 6.192, 3.832], [2.04, 10.978, 6.039], [4.569, 0.231, 5.208], [10.157, 7.282, 10.527], [9.232, 9.016, 8.74], [7.094, 8.927, 1.839], [4.381, 4.077, 0.686]], "Ge": [[0.579, 4.45, 10.775], [1.211, 9.73, 9.239], [3.754, 7.213, 8.769]], "O": [[0.217, 0.279, 9.325], [7.434, 0.241, 7.146], [6.917, 0.563, 10.981], [10.899, 8.152, 3.788], [9.429, 5.476, 7.491], [3.033, 5.747, 5.508], [5.486, 10.286, 9.241], [7.852, 10.327, 2.462], [8.904, 7.321, 9.18], [3.333, 7.889, 3.712], [3.983, 7.093, 10.463], [5.821, 1.332, 5.221], [9.513, 1.349, 10.786], [6.562, 9.108, 0.225], [7.82, 5.476, 1.051], [3.175, 2.914, 0.173], [0.198, 3.029, 9.769], [1.131, 10.166, 7.511], [2.435, 1.886, 2.483], [10.207, 10.762, 3.633], [0.916, 5.824, 7.192], [5.573, 8.336, 2.629], [0.904, 3.751, 1.189], [9.29, 7.729, 0.793], [8.199, 1.331, 4.084], [1.362, 6.006, 3.4], [10.915, 8.675, 9.541], [6.233, 7.407, 5.344], [9.687, 9.965, 7.267], [1.835, 7.638, 0.767], [9.99, 5.941, 2.62], [7.7, 7.353, 2.76], [5.631, 4.658, 10.791], [3.796, 10.641, 6.683], [1.958, 5.482, 10.367], [1.305, 10.086, 4.755], [10.445, 5.999, 5.141], [3.014, 1.043, 4.95], [7.731, 2.702, 6.372], [3.425, 5.717, 8.046], [7.525, 8.748, 7.21], [4.633, 10.226, 4.0], [10.506, 5.626, 10.648], [7.618, 2.125, 9.008], [7.67, 3.037, 0.287], [5.031, 8.042, 7.702], [2.886, 8.785, 8.617], [8.182, 10.04, 9.561], [8.146, 10.011, 4.999], [5.286, 3.457, 2.01], [10.821, 3.649, 6.388], [0.954, 1.241, 6.588], [3.887, 3.396, 4.186], [1.96, 9.984, 10.772], [2.237, 3.596, 6.945], [3.481, 5.532, 1.384], [6.635, 3.605, 4.238], [0.972, 1.292, 0.414], [6.94, 6.278, 7.693], [7.963, 4.906, 9.655], [9.698, 1.464, 7.583], [0.883, 9.74, 2.08], [5.024, 5.633, 3.6], [1.315, 2.916, 4.58], [3.467, 9.594, 1.674]], "Si": [[2.693, 2.329, 3.993], [0.27, 9.676, 3.599], [1.923, 2.452, 1.059], [8.296, 5.928, 8.507], [4.158, 9.067, 3.045], [7.938, 1.734, 10.562], [8.134, 1.686, 7.558], [7.114, 2.217, 4.944], [11.06, 1.526, 10.392], [2.793, 6.419, 0.246], [11.056, 6.526, 3.719], [5.249, 3.98, 3.49], [8.77, 6.546, 1.783], [2.018, 9.249, 1.066], [10.688, 5.256, 6.531], [8.174, 10.112, 6.572], [6.746, 10.256, 10.284], [2.414, 5.227, 6.854], [6.435, 7.561, 6.888], [1.018, 2.834, 6.166], [8.599, 10.947, 3.715], [7.199, 4.525, 11.045]]}}, "structure_relaxed_by_dft": {"cubic_cell_side_angstrom": 11.138, "positions_angstrom": {"Al": [[10.879, 0.263, 7.544], [6.138, 6.999, 3.666], [4.348, 9.744, 8.081], [3.046, 6.177, 3.829], [2.032, 10.947, 6.029], [4.556, 0.25, 5.224], [10.137, 7.282, 10.515], [9.209, 9.0, 8.724], [7.09, 8.898, 1.835], [4.376, 4.057, 0.669]], "Ge": [[0.581, 4.45, 10.747], [1.212, 9.712, 9.218], [3.747, 7.189, 8.756]], "O": [[0.221, 0.276, 9.298], [7.399, 0.245, 7.109], [6.893, 0.548, 10.994], [10.879, 8.127, 3.753], [9.407, 5.506, 7.467], [3.031, 5.726, 5.5], [5.466, 10.261, 9.238], [7.835, 10.31, 2.447], [8.868, 7.316, 9.186], [3.328, 7.869, 3.696], [4.004, 7.078, 10.449], [5.799, 1.359, 5.183], [9.487, 1.335, 10.759], [6.56, 9.057, 0.22], [7.794, 5.474, 1.041], [3.168, 2.903, 0.154], [0.194, 3.025, 9.74], [1.126, 10.139, 7.483], [2.433, 1.879, 2.471], [10.191, 10.744, 3.62], [0.921, 5.809, 7.193], [5.574, 8.333, 2.636], [0.907, 3.751, 1.186], [9.274, 7.727, 0.808], [8.195, 1.338, 4.086], [1.373, 5.98, 3.368], [10.888, 8.655, 9.523], [6.214, 7.375, 5.339], [9.663, 9.946, 7.252], [1.86, 7.638, 0.771], [9.974, 5.904, 2.606], [7.687, 7.329, 2.763], [5.622, 4.639, 10.75], [3.781, 10.641, 6.693], [1.952, 5.495, 10.33], [1.308, 10.056, 4.739], [10.443, 5.98, 5.121], [3.002, 1.044, 4.942], [7.706, 2.715, 6.37], [3.435, 5.684, 8.038], [7.501, 8.73, 7.195], [4.633, 10.19, 4.049], [10.48, 5.624, 10.636], [7.575, 2.101, 9.002], [7.658, 3.025, 0.304], [5.01, 8.034, 7.684], [2.866, 8.762, 8.613], [8.161, 10.036, 9.532], [8.134, 9.985, 4.979], [5.284, 3.44, 1.994], [10.789, 3.643, 6.391], [0.937, 1.231, 6.559], [3.873, 3.401, 4.16], [1.967, 9.983, 10.751], [2.232, 3.572, 6.934], [3.479, 5.497, 1.369], [6.633, 3.622, 4.221], [0.958, 1.29, 0.417], [6.909, 6.265, 7.705], [7.971, 4.872, 9.633], [9.667, 1.453, 7.574], [0.886, 9.734, 2.067], [5.006, 5.627, 3.574], [1.3, 2.92, 4.563], [3.479, 9.608, 1.69]], "Si": [[2.68, 2.327, 3.981], [0.273, 9.655, 3.582], [1.92, 2.446, 1.049], [8.278, 5.921, 8.503], [4.159, 9.06, 3.058], [7.911, 1.715, 10.556], [8.102, 1.683, 7.549], [7.105, 2.233, 4.932], [11.032, 1.519, 10.363], [2.802, 6.411, 0.246], [11.045, 6.5, 3.695], [5.241, 3.977, 3.471], [8.756, 6.528, 1.78], [2.037, 9.252, 1.064], [10.67, 5.253, 6.523], [8.151, 10.091, 6.553], [6.729, 10.226, 10.274], [2.418, 5.203, 6.849], [6.411, 7.541, 6.883], [1.006, 2.824, 6.151], [8.585, 10.931, 3.701], [7.19, 4.508, 11.018]]}}, "run_times": ["melt and quench on the learned potential PET-MAD-S 1.6 (with VASP's single points, to correct its pressure), 6 runs (97 to 102 atoms): 5,372 to 6,376 s each on 4 vCPUs (AMD EPYC, Intel Xeon).", "r²SCAN+rVV10 relaxation in VASP, 6 runs (97 to 102 atoms): 590 to 19,407 s each on 16 vCPUs (AMD EPYC).", "r²SCAN response to a field in VASP, 3 runs (97 to 102 atoms): 1,155 to 2,266 s each on 16 vCPUs (AMD EPYC).", "r²SCAN response to a field in VASP (again, by damped steps, as the Born charges had missed their sum rule), 2 runs (97 to 100 atoms): 2,199 to 2,574 s each on 16 vCPUs (AMD EPYC, Intel Xeon).", "r²SCAN+rVV10 force constants in VASP, 3 runs (97 to 102 atoms): 970 to 1,954 s each on 16 vCPUs (AMD EPYC, Intel Xeon).", "r²SCAN+rVV10 elastic constants in VASP, 6 runs (97 to 102 atoms): 1,712 to 18,947 s each on 16 vCPUs (AMD EPYC, Intel Xeon).", "HSE06 levels in VASP, 4 runs (97 to 102 atoms): 155 to 1,957 s each on 16 vCPUs (AMD EPYC).", "r²SCAN optical spectrum in VASP, 4 runs (97 to 102 atoms): 592 to 1,359 s each on 16 vCPUs (AMD EPYC).", "r²SCAN response to a field in VASP, with no result: 562 s on 16 vCPUs (AMD EPYC)."]}